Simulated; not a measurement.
{"formula": "BaAl2O4", "space_group": "P6_322", "property": "core-level binding energy in X-ray photoemission", "of": {"line": "O 1s"}, "method": {"name": "HSE06 without the valence electrons' spin–orbit coupling, with a core electron taken out of one atom in a supercell of 42 atoms, and the valence electrons relaxed (ΔSCF)", "program": "dft", "known_error": "In our tests without moments, this calculation in HSE06 missed 25 measured lines of B to Ti by 0.45 eV on average, mostly on the low side."}, "notes": ["The hole leaves the supercell charged. The DFT code adds 0.84 eV for its periodic images, with the electrons' permittivity of 2.8 to 2.9 that it gives in r²SCAN.", "Counted from the valence band's top, an energy tells as much of that top as of the atom's charge, and a spectrum that is counted from the Fermi level would lie higher.", "The sites of O are numbered as the structure lists them, and a value without a site is the mean over its atoms.", "The energies are the calculation's own, with no measured line to set their scale. In the supercell, the DFT code's search for a lower state of the electrons was off. Satellites, vibrations and surfaces are left out.", "The remaining notes are on the crystal's structure and ground state.", "The gap in r²SCAN is typically 20 to 30% too narrow, by our tests."], "values": {"binding_energy_from_the_valence_band_top_eV": 526.79, "binding_energy_from_the_valence_band_top_by_site_eV": {"O1": 526.73, "O2": 526.81}, "counted_from": "the valence band's top"}, "structure": {"cell": {"a": 5.203, "c": 8.895}, "sites": [["Ba", "2b", 0, 0, 0.25], ["Al", "4f", "1/3", "2/3", 0.0541], ["O", "2c", "1/3", "2/3", 0.25], ["O", "6g", 0.6463, 0, 0]], "relaxed_in": "r²SCAN", "starting_structure": "a calculated one from the Materials Project"}, "ground_state": {"method": "r²SCAN", "program": "dft", "energy_above_hull_meV_per_atom": 0, "magnetic_order": "none"}, "notes_on_the_results": {"notes": ["The same calculation in plain r²SCAN gives a mean of 528.28 eV. Part of that difference is the core's own, and alike in all of the element's crystals."]}, "run_times": {"this_property": ["HSE06 single point (14 atoms, 24 k-points): 9 s on 16 vCPUs (AMD EPYC).", "r²SCAN DFPT permittivity and Born charges with their ground state (14 atoms, 75 k-points, 75-point k-mesh for the density and further k-points of its own for the field's response): 8 s on 16 vCPUs (AMD EPYC).", "pydefect, image-charge correction: 3 s on 4 vCPUs (Intel Xeon).", "HSE06 ΔSCF core-level binding energy from a ground state and a spin-polarised core-hole run, 2 runs (42 atoms, 2×2×2 k-mesh): 4.0 to 8.7 min each on 16 vCPUs (AMD EPYC).", "r²SCAN single point (14 atoms, 24 k-points): 6 s on 4 vCPUs (AMD EPYC).", "r²SCAN ΔSCF core-level binding energy from a ground state and a spin-polarised core-hole run, 2 runs (42 atoms, 2×2×2 k-mesh): 17 to 24 s each on 16 vCPUs (AMD EPYC).", "Together these used 3.6 vCPU-hours."]}}